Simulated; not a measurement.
{"formula": "C19H17N3", "space_group": "P-1", "property": "electric field gradients and quadrupole couplings", "method": {"name": "r²SCAN+rVV10", "program": "dft", "known_error": "In our tests on 74 crystals, 83 quadrupole couplings of various elements lay typically 10% from the measured ones, and within 25% four times in five, though small ones can be far off."}, "notes": ["The gradients are for atoms at rest. Vzz is the tensor's principal value of largest size. A coupling is the size of eQVzz/h, for the isotope's tabulated quadrupole moment Q (Stone, IAEA, INDC(NDS)-0833, 2021). A site's number counts its element's sites in the structure's order.", "Our tests had no ²H, and no ¹⁴N in a molecule. Where water or a CH₃, NH₃ or NH₄ group turns, a measured coupling is an average, and can be far smaller."], "caution": "The crystal's structure or ground state is in some doubt; see the notes after the results.", "structure": {"cell": {"a": 9.1, "b": 9.558, "c": 9.473, "alpha": 101.81, "beta": 108.55, "gamma": 105.86}, "sites": [["C", "2i", -0.0273, 0.4628, 0.1923], ["C", "2i", 0.0385, 0.7166, 0.6128], ["C", "2i", 0.1045, 0.4097, 0.4297], ["C", "2i", 0.11, 0.504, 0.3345], ["C", "2i", 0.1683, 0.665, 0.8487], ["C", "2i", 0.1763, 0.7557, 0.7516], ["C", "2i", 0.1585, 0.1129, 0.1694], ["C", "2i", 0.1902, 0.0017, 0.2346], ["C", "2i", 0.2104, 0.1225, 0.6709], ["C", "2i", 0.2269, 0.2715, 0.7423], ["C", "2i", 0.2513, 0.1687, 0.0878], ["C", "2i", 0.3128, 0.9474, 0.2142], ["C", "2i", 0.3467, 0.0906, 0.659], ["C", "2i", 0.3453, 0.8236, 0.2752], ["C", "2i", 0.3719, 0.1098, 0.0748], ["C", "2i", 0.3815, 0.3895, 0.8015], ["C", "2i", 0.4031, 0.6683, 0.5077], ["C", "2i", 0.4817, 0.6423, 0.2095], ["C", "2i", 0.5028, 0.2076, 0.7197], ["H", "2i", -0.021, 0.5321, 0.1156], ["H", "2i", 0.0413, 0.7843, 0.5341], ["H", "2i", 0.0629, 0.1554, 0.1817], ["H", "2i", 0.0908, 0.03, 0.6263], ["H", "2i", 0.1198, 0.2958, 0.7509], ["H", "2i", 0.1229, 0.9562, 0.3009], ["H", "2i", 0.2085, 0.4356, 0.5385], ["H", "2i", 0.2726, 0.6962, 0.9595], ["H", "2i", 0.2295, 0.2545, 0.0335], ["H", "2i", 0.2868, 0.8561, 0.786], ["H", "2i", 0.3327, -0.0261, 0.6035], ["H", "2i", 0.3749, 0.6468, 0.6067], ["H", "2i", 0.3956, 0.5062, 0.857], ["H", "2i", 0.3608, 0.5504, 0.1611], ["H", "2i", 0.4456, 0.1479, 0.0097], ["H", "2i", 0.4755, 0.6009, 0.4793], ["H", "2i", 0.4788, 0.7891, 0.5426], ["N", "2i", 0.2237, 0.7383, 0.3005], ["N", "2i", 0.2487, 0.6349, 0.3759], ["N", "2i", 0.4032, 1.0022, 0.1363]], "relaxed_in": "r²SCAN+rVV10", "starting_structure": "a measured one from the Crystallography Open Database"}, "values": {"sites": {"C1": {"Vzz_1e21_V_per_m2": 2.14, "asymmetry": 0.4}, "C2": {"Vzz_1e21_V_per_m2": 2.91, "asymmetry": 0.2}, "C3": {"Vzz_1e21_V_per_m2": 2.13, "asymmetry": 0.33}, "C4": {"Vzz_1e21_V_per_m2": -2.87, "asymmetry": 0.2}, "C5": {"Vzz_1e21_V_per_m2": 3.15, "asymmetry": 0.13}, "C6": {"Vzz_1e21_V_per_m2": 2.64, "asymmetry": 0.0}, "C7": {"Vzz_1e21_V_per_m2": 3.91, "asymmetry": 0.01}, "C8": {"Vzz_1e21_V_per_m2": 2.87, "asymmetry": 0.16}, "C9": {"Vzz_1e21_V_per_m2": 2.89, "asymmetry": 0.17}, "C10": {"Vzz_1e21_V_per_m2": 3.13, "asymmetry": 0.05}, "C11": {"Vzz_1e21_V_per_m2": 2.89, "asymmetry": 0.19}, "C12": {"Vzz_1e21_V_per_m2": 2.45, "asymmetry": 0.46}, "C13": {"Vzz_1e21_V_per_m2": 2.96, "asymmetry": 0.16}, "C14": {"Vzz_1e21_V_per_m2": 1.79, "asymmetry": 0.43}, "C15": {"Vzz_1e21_V_per_m2": 3.19, "asymmetry": 0.59}, "C16": {"Vzz_1e21_V_per_m2": 2.95, "asymmetry": 0.12}, "C17": {"Vzz_1e21_V_per_m2": 3.3, "asymmetry": 0.16}, "C18": {"Vzz_1e21_V_per_m2": 2.76, "asymmetry": 0.2}, "C19": {"Vzz_1e21_V_per_m2": 2.25, "asymmetry": 0.59}, "H1": {"Vzz_1e21_V_per_m2": 2.9, "asymmetry": 0.06, "isotope": "2H", "quadrupole_coupling_size_MHz": 0.201, "highest_NQR_line_MHz": 0.154}, "H2": {"Vzz_1e21_V_per_m2": 2.91, "asymmetry": 0.06, "isotope": "2H", "quadrupole_coupling_size_MHz": 0.201, "highest_NQR_line_MHz": 0.154}, "H3": {"Vzz_1e21_V_per_m2": 2.82, "asymmetry": 0.05, "isotope": "2H", "quadrupole_coupling_size_MHz": 0.195, "highest_NQR_line_MHz": 0.148}, "H4": {"Vzz_1e21_V_per_m2": 2.89, "asymmetry": 0.07, "isotope": "2H", "quadrupole_coupling_size_MHz": 0.2, "highest_NQR_line_MHz": 0.153}, "H5": {"Vzz_1e21_V_per_m2": 2.79, "asymmetry": 0.05, "isotope": "2H", "quadrupole_coupling_size_MHz": 0.193, "highest_NQR_line_MHz": 0.147}, "H6": {"Vzz_1e21_V_per_m2": 2.94, "asymmetry": 0.06, "isotope": "2H", "quadrupole_coupling_size_MHz": 0.203, "highest_NQR_line_MHz": 0.155}, "H7": {"Vzz_1e21_V_per_m2": 2.93, "asymmetry": 0.09, "isotope": "2H", "quadrupole_coupling_size_MHz": 0.202, "highest_NQR_line_MHz": 0.156}, "H8": {"Vzz_1e21_V_per_m2": 2.89, "asymmetry": 0.05, "isotope": "2H", "quadrupole_coupling_size_MHz": 0.199, "highest_NQR_line_MHz": 0.152}, "H9": {"Vzz_1e21_V_per_m2": 2.92, "asymmetry": 0.05, "isotope": "2H", "quadrupole_coupling_size_MHz": 0.201, "highest_NQR_line_MHz": 0.154}, "H10": {"Vzz_1e21_V_per_m2": 2.81, "asymmetry": 0.07, "isotope": "2H", "quadrupole_coupling_size_MHz": 0.194, "highest_NQR_line_MHz": 0.149}, "H11": {"Vzz_1e21_V_per_m2": 2.87, "asymmetry": 0.07, "isotope": "2H", "quadrupole_coupling_size_MHz": 0.199, "highest_NQR_line_MHz": 0.152}, "H12": {"Vzz_1e21_V_per_m2": 2.73, "asymmetry": 0.06, "isotope": "2H", "quadrupole_coupling_size_MHz": 0.188, "highest_NQR_line_MHz": 0.144}, "H13": {"Vzz_1e21_V_per_m2": 2.86, "asymmetry": 0.06, "isotope": "2H", "quadrupole_coupling_size_MHz": 0.198, "highest_NQR_line_MHz": 0.151}, "H14": {"Vzz_1e21_V_per_m2": 2.86, "asymmetry": 0.06, "isotope": "2H", "quadrupole_coupling_size_MHz": 0.198, "highest_NQR_line_MHz": 0.151}, "H15": {"Vzz_1e21_V_per_m2": 2.75, "asymmetry": 0.06, "isotope": "2H", "quadrupole_coupling_size_MHz": 0.19, "highest_NQR_line_MHz": 0.146}, "H16": {"Vzz_1e21_V_per_m2": 2.72, "asymmetry": 0.06, "isotope": "2H", "quadrupole_coupling_size_MHz": 0.188, "highest_NQR_line_MHz": 0.144}, "H17": {"Vzz_1e21_V_per_m2": 2.78, "asymmetry": 0.08, "isotope": "2H", "quadrupole_coupling_size_MHz": 0.192, "highest_NQR_line_MHz": 0.148}, "N1": {"Vzz_1e21_V_per_m2": -10.5, "asymmetry": 0.41, "Vzz_axis": "at 45° to its shortest bond (to C)", "isotope": "14N", "quadrupole_coupling_size_MHz": 5.17, "highest_NQR_line_MHz": 4.41}, "N2": {"Vzz_1e21_V_per_m2": -11.0, "asymmetry": 0.36, "Vzz_axis": "at 86° to its shortest bond (to N)", "isotope": "14N", "quadrupole_coupling_size_MHz": 5.45, "highest_NQR_line_MHz": 4.58}, "N3": {"Vzz_1e21_V_per_m2": -9.79, "asymmetry": 0.25, "Vzz_axis": "at 58° to its shortest bond (to C)", "isotope": "14N", "quadrupole_coupling_size_MHz": 4.84, "highest_NQR_line_MHz": 3.93}}}, "ground_state": {"method": "r²SCAN+rVV10", "program": "dft", "energy_above_hull_meV_per_atom": 216, "magnetic_order": "none"}, "notes_on_the_results": {"notes": ["By Löwdin's projections, N1's p orbital along the axis of Vzz holds 1.57 electrons, and the two across it 1.10 each on average; N2's p orbital along the axis of Vzz holds 1.59 electrons, and the two across it 1.12 each on average; N3's p orbital along the axis of Vzz holds 1.62 electrons, and the two across it 1.15 each on average. These counts move charge from anions to cations, so they compare only between sites with like neighbours, and to about 0.03 electron. In our tests such counts followed large changes of a gradient, but not always those of about 10%.", "The remaining notes are on the crystal's structure and ground state.", "Its volume ends 8% smaller and its cell's c ends 6% shorter than in the measured structure from which it began. The calculation leaves out thermal and zero-point expansion.", "In our tests on crystals of molecules, so narrow a gap in r²SCAN+rVV10 was typically 25 to 40% narrower than HSE06's, which may itself be too narrow."]}, "run_times": {"this_property": ["r²SCAN+rVV10 single point with electric field gradients (78 atoms, 4×4×4 k-mesh): 44 s on 16 vCPUs (Intel Xeon).", "r²SCAN+rVV10 single point (78 atoms, 4×4×4 k-mesh): 87 s on 16 vCPUs (Intel Xeon).", "Together these used 35 vCPU-minutes."]}}